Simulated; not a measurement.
{"material": "amorphous Si₄₁N₃₀H₂₉ at 2.366 g/cm³", "family": "covalent amorphous films", "design": {"base": "Si", "second": "N", "second_percent": 30, "third": "H", "third_percent": 29, "fourth": null, "fourth_percent": 0, "packing": 94}, "nominal_atomic_percent": {"H": 29.0, "N": 30.0, "Si": 41.0}, "method": "One cell of this glass, which learned potentials quenched from the melt and DFT then relaxed. One cell's values scatter about the glass's. Springs hindered gas molecules from forming while it was hot, and where there is Si they also hinder any O from bonding to C or H. The density is an input. So fast a quench leaves far more dangling bonds than a real film has, and the composition may really crystallise or unmix. VASP then calculated the cells in r²SCAN+rVV10 at one k-point, without spin. A cell counts as relaxed if no force is over 0.15 eV/Å. A learned potential proposes how the ions follow a strain or a field, and directions in which it slides are pinned. That can leave one cell's modulus a fifth too high. The moduli are Voigt's averages, an upper bound. Neighbours are counted within 0.4 Å of the sum of their covalent radii but not across four-membered rings, and their means are over the atoms other than hydrogen. The mean bond length averages each kind of bond's median, and leaves out bonds to hydrogen. The formation energy is from the elements' crystals and molecules, whose runs had their own cutoff and k-meshes, with no correction. The electrons' responses are plain r²SCAN's. The spectrum is of independent electrons on a finer mesh, with the empty bands raised by HSE06's shift. The index is at 633 nm, from ε∞ in a finite field, with that spectrum's dispersion. A defect's absorption can pull a cell's index below √ε∞.", "check_against_measurements": {"summary": "Against measurements on deposited films, at their measured densities, this method's mean error, and its root-mean-square error in a change, were: Young's modulus 15% high and 31% (9 cases, and 4 with no value); index 31% high and 76% (10 cases, and 7 with no value); dielectric constant κ 4% low and 23% (13 cases, and 1 with no value). Over amorphous materials of all sorts, they were 1% high and 2% for 50 bond lengths, and 1% high and 13% for 53 coordination numbers. The index did no better than predicting no change. No formation energy or thermal conductivity was compared.", "properties": {"Young's modulus": {"bar": "missed, with an error in a change of 31%, against a bar of 22% and 143% for predicting no change", "least_change_taken_as_resolved": "37%"}, "dielectric constant κ": {"bar": "missed, with an error in a change of 23%, against a bar of 15% and 40% for predicting no change", "least_change_taken_as_resolved": "27%"}, "mean bond length": {"bar": "missed, with an error in a change of 2.7% among films, against a bar of 2% and 22% for predicting no change", "least_change_taken_as_resolved": "4%"}, "mean coordination number": {"bar": "missed, with an error in a change of 13% (15% among films), against a bar of 10% and 69% for predicting no change", "least_change_taken_as_resolved": "17%"}}, "failed": {"refractive index": "an error in a change of 76%, against a bar of 3.5% and 18% for predicting no change"}}, "atoms_in_the_cell": {"H": 37, "N": 37, "Si": 52}, "density_g_per_cm3": 2.366, "youngs_modulus_gpa": 118.701, "mean_coordination": 3.584, "mean_bond_length_angstrom": 1.876, "formation_energy_ev_per_atom": -0.516, "pressure_gpa": 3.258, "static_dielectric_constant": 7.676, "refractive_index": 2.323, "bulk_modulus_gpa": 87.61, "shear_modulus_gpa": 46.579, "electronic_dielectric_constant": 4.924, "hse06_gap_between_levels_at_gamma_ev": 2.63, "failures": [], "structure_from_the_learned_potential": {"cubic_cell_side_angstrom": 11.226, "positions_angstrom": {"H": [[9.073, 2.651, 0.434], [4.663, 6.547, 5.232], [2.211, 2.229, 1.95], [4.724, 0.174, 1.84], [5.41, 7.71, 2.312], [0.147, 4.035, 0.378], [10.583, 1.235, 0.445], [4.711, 6.676, 7.67], [3.679, 8.236, 3.886], [5.204, 8.841, 5.578], [0.131, 10.823, 1.607], [2.286, 10.144, 2.109], [6.33, 7.274, 7.058], [1.246, 10.641, 7.822], [4.167, 6.784, 10.231], [10.329, 9.963, 4.95], [0.67, 3.78, 4.672], [6.678, 2.339, 3.0], [0.646, 1.101, 2.939], [3.334, 3.619, 3.551], [10.479, 3.223, 2.319], [6.61, 6.542, 3.569], [5.208, 4.708, 4.399], [9.374, 5.109, 3.827], [10.98, 8.092, 7.15], [0.29, 11.035, 6.087], [1.223, 5.654, 4.752], [5.309, 9.486, 3.113], [2.324, 1.44, 8.842], [5.853, 7.881, 9.258], [5.36, 9.637, 8.415], [8.812, 1.395, 3.145], [9.968, 4.773, 5.658], [3.743, 6.036, 3.201], [0.185, 8.508, 2.066], [2.727, 4.269, 5.544], [5.101, 5.53, 1.981]], "N": [[10.525, 9.011, 4.661], [8.808, 3.825, 7.619], [7.706, 10.943, 9.935], [4.546, 3.119, 1.254], [7.464, 2.496, 9.675], [10.442, 5.287, 9.219], [7.436, 5.18, 9.506], [6.06, 3.705, 7.522], [10.305, 8.064, 9.62], [6.425, 0.467, 3.809], [3.088, 7.551, 1.166], [4.785, 3.645, 9.858], [7.944, 8.281, 5.38], [10.433, 2.069, 5.573], [10.533, 2.562, 9.407], [0.744, 3.831, 7.194], [3.544, 11.19, 4.081], [3.675, 10.886, 6.874], [7.432, 5.305, 5.676], [0.926, 6.465, 11.081], [1.79, 4.095, 9.772], [5.411, 0.985, 11.004], [5.532, 1.069, 8.346], [8.926, 1.025, 7.794], [7.598, 2.261, 5.708], [8.756, 11.065, 5.18], [6.516, 10.769, 6.375], [8.806, 6.731, 7.581], [2.037, 1.713, 5.746], [3.402, 3.04, 7.688], [8.84, 9.544, 7.672], [2.396, 4.786, 1.4], [0.739, 0.424, 3.69], [1.582, 9.154, 10.54], [10.566, 10.875, 9.615], [3.326, 7.107, 9.761], [4.875, 1.771, 5.775]], "Si": [[9.767, 8.105, 7.967], [7.103, 5.79, 11.113], [7.194, 9.856, 0.029], [0.287, 3.92, 8.867], [4.105, 7.912, 5.278], [3.328, 6.418, 8.159], [4.67, 8.264, 1.155], [6.416, 3.825, 9.205], [9.082, 8.249, 4.041], [5.022, 10.907, 3.251], [9.005, 1.303, 6.084], [0.98, 8.609, 4.693], [11.08, 9.414, 10.41], [7.446, 3.788, 6.525], [9.858, 6.306, 3.114], [10.938, 3.709, 5.796], [2.231, 3.258, 6.491], [2.247, 7.954, 6.661], [2.284, 1.23, 10.303], [8.425, 9.581, 2.113], [11.15, 1.192, 10.311], [3.346, 4.199, 8.928], [6.57, 1.028, 9.74], [6.593, 5.178, 4.152], [0.539, 1.011, 5.278], [2.655, 6.282, 2.251], [3.471, 0.775, 5.596], [7.573, 6.89, 6.383], [10.608, 9.576, 1.399], [4.327, 2.331, 10.98], [4.951, 2.409, 7.391], [6.254, 7.854, 10.677], [10.588, 6.539, 10.41], [8.939, 2.476, 8.72], [3.108, 3.392, 2.121], [5.262, 10.799, 7.539], [9.031, 10.852, 8.777], [2.013, 10.473, 3.526], [0.884, 6.579, 3.648], [7.957, 9.845, 6.184], [9.178, 5.883, 0.936], [9.294, 3.618, 1.515], [8.135, 0.141, 3.523], [5.774, 4.402, 1.288], [2.94, 10.23, 10.119], [6.383, 1.045, 5.419], [4.969, 10.538, 0.293], [1.356, 4.8, 0.072], [2.567, 9.962, 7.816], [7.356, 3.594, 2.719], [8.872, 5.307, 8.513], [2.184, 7.608, 10.922]]}}, "structure_relaxed_by_dft": {"cubic_cell_side_angstrom": 11.226, "positions_angstrom": {"H": [[9.144, 2.652, 0.464], [4.637, 6.562, 5.206], [2.177, 2.207, 1.925], [4.699, 0.255, 1.871], [5.4, 7.681, 2.327], [0.128, 4.027, 0.401], [10.62, 1.245, 0.459], [4.674, 6.666, 7.659], [3.65, 8.277, 3.857], [5.192, 8.868, 5.55], [0.032, 10.819, 1.672], [2.29, 10.142, 2.098], [6.298, 7.289, 7.076], [1.219, 10.635, 7.811], [4.203, 7.591, 9.845], [10.289, 9.963, 4.986], [0.69, 3.785, 4.678], [6.699, 2.334, 3.057], [0.731, 1.144, 2.935], [3.297, 3.575, 3.589], [10.501, 3.278, 2.387], [6.604, 6.531, 3.555], [5.193, 4.71, 4.38], [9.401, 5.106, 3.82], [10.969, 8.067, 7.094], [0.307, 10.995, 6.048], [1.195, 5.663, 4.727], [5.35, 9.515, 3.098], [2.385, 1.445, 8.827], [5.872, 7.811, 9.238], [5.391, 9.578, 8.413], [8.849, 1.381, 3.14], [9.962, 4.768, 5.635], [3.743, 6.026, 3.233], [0.123, 8.476, 2.046], [2.715, 4.269, 5.525], [5.088, 5.527, 1.97]], "N": [[10.498, 9.023, 4.652], [8.804, 3.819, 7.631], [7.723, 10.939, 9.933], [4.523, 3.103, 1.274], [7.459, 2.479, 9.692], [10.45, 5.275, 9.22], [7.451, 5.156, 9.537], [6.07, 3.68, 7.545], [10.326, 8.055, 9.607], [6.44, 0.462, 3.827], [3.111, 7.537, 1.169], [4.782, 3.627, 9.876], [7.931, 8.275, 5.396], [10.445, 2.059, 5.58], [10.537, 2.55, 9.41], [0.744, 3.815, 7.198], [3.549, 11.163, 4.102], [3.677, 10.869, 6.892], [7.407, 5.305, 5.691], [0.95, 6.436, 11.06], [1.793, 4.065, 9.792], [5.401, 0.952, 11.011], [5.533, 1.045, 8.351], [8.933, 1.026, 7.805], [7.606, 2.258, 5.722], [8.753, 11.064, 5.194], [6.511, 10.761, 6.382], [8.783, 6.728, 7.603], [2.044, 1.695, 5.774], [3.405, 3.051, 7.694], [8.851, 9.538, 7.675], [2.396, 4.77, 1.427], [0.776, 0.445, 3.672], [1.574, 9.149, 10.573], [10.578, 10.871, 9.621], [3.301, 7.132, 9.719], [4.876, 1.765, 5.788]], "Si": [[9.776, 8.091, 7.952], [7.091, 5.777, 11.136], [7.187, 9.825, 11.212], [0.288, 3.909, 8.868], [4.094, 7.937, 5.238], [3.295, 6.405, 8.149], [4.678, 8.3, 1.185], [6.417, 3.811, 9.228], [9.063, 8.243, 4.051], [5.025, 10.935, 3.229], [9.014, 1.302, 6.095], [0.959, 8.626, 4.684], [11.084, 9.406, 10.418], [7.444, 3.784, 6.537], [9.854, 6.312, 3.097], [10.941, 3.704, 5.794], [2.238, 3.254, 6.486], [2.239, 7.967, 6.63], [2.298, 1.216, 10.29], [8.369, 9.573, 2.114], [11.166, 1.189, 10.312], [3.347, 4.204, 8.948], [6.569, 1.011, 9.748], [6.587, 5.174, 4.153], [0.547, 1.001, 5.27], [2.67, 6.277, 2.261], [3.48, 0.758, 5.609], [7.544, 6.892, 6.408], [10.556, 9.558, 1.394], [4.33, 2.306, 11.003], [4.949, 2.391, 7.406], [6.258, 7.83, 10.676], [10.603, 6.531, 10.403], [8.933, 2.474, 8.736], [3.083, 3.364, 2.148], [5.266, 10.764, 7.556], [9.044, 10.846, 8.778], [2.024, 10.466, 3.52], [0.877, 6.602, 3.618], [7.954, 9.844, 6.197], [9.185, 5.884, 0.929], [9.319, 3.629, 1.549], [8.146, 0.139, 3.533], [5.754, 4.382, 1.305], [2.919, 10.216, 10.095], [6.386, 1.041, 5.433], [4.951, 10.471, 0.204], [1.359, 4.77, 0.094], [2.54, 9.958, 7.816], [7.356, 3.593, 2.717], [8.871, 5.298, 8.524], [2.197, 7.59, 10.929]]}}, "run_times": ["melt and quenches on learned NEPs in LAMMPS, and an anneal on PET-MAD-S 1.6, 6 runs (125 to 126 atoms): 5,093 to 6,579 s each on 4 vCPUs (AMD EPYC).", "r²SCAN+rVV10 relaxation in VASP, 6 runs (125 to 126 atoms): 405 to 4,115 s each on 16 vCPUs (AMD EPYC).", "r²SCAN response to a field in VASP, 4 runs (125 to 126 atoms): 969 to 1,302 s each on 16 vCPUs (AMD EPYC, Intel Xeon).", "r²SCAN+rVV10 force constants in VASP, 4 runs (125 to 126 atoms): 725 to 873 s each on 16 vCPUs (AMD EPYC, Intel Xeon).", "r²SCAN+rVV10 elastic constants in VASP, 6 runs (125 to 126 atoms): 729 to 1,375 s each on 16 vCPUs (AMD EPYC, Intel Xeon).", "HSE06 levels in VASP, 4 runs (125 to 126 atoms): 118 to 181 s each on 16 vCPUs (AMD EPYC, Intel Xeon).", "r²SCAN optical spectrum in VASP, 4 runs (125 to 126 atoms): 487 to 755 s each on 16 vCPUs (AMD EPYC)."]}